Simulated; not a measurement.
{"formula": "Cu2GeS3", "space_group": "Cc", "property": "refractive index and optical absorption", "method": {"name": "r²SCAN by independent particles, moved to HSE06's gap, without excitons, local fields, phonons or spin–orbit coupling", "program": "dft", "known_error": "In our tests on 54 crystals with direct gaps over 1.2 eV, it missed the refractive index measured below the gap by 3% on average, while Abbe numbers were about a quarter too high, and absorption near the edge was often only half the measured."}, "notes": ["The onsets share the error of HSE06's gap. In our tests on 80 compounds of Cu or Ag, HSE06 missed the measured gap by 0.35 eV on average, and was usually too narrow.", "The remaining notes are on the crystal's structure and ground state.", "r²SCAN puts Cu's and Ag's filled d levels too high, so such a compound's gap is typically 0.6 to 1.1 eV too narrow, and can close."], "caution": "Some of these results are doubtful; see the notes after them.", "values": {"refractive_index_at_long_wavelengths": 3.08, "electronic_permittivity": 9.46, "refractive_index_at_589_nm": 3.48, "refractive_index_at_589_nm_by_polarisation": {"nearly perpendicular to the bc plane": 3.25, "at 8° from c": 3.63, "along b": 3.57}, "birefringence_at_long_wavelengths": 0.116, "birefringence_at_589_nm": 0.377, "abbe_number": null, "onset_of_direct_absorption_at_1_per_μm_eV": 1.25, "onset_above_band_gap_eV": 0.05, "onset_of_direct_absorption_at_10_per_μm_eV": 1.73, "direct_absorption_at_589_nm_per_μm": 20, "efficiency_of_an_ideal_solar_cell_0.5_μm_thick_by_direct_absorption_percent": 31.7}, "structure": {"cell": {"a": 6.423, "b": 11.212, "c": 6.443, "beta": 109.04}, "sites": [["Cu", "4a", 0, 0.0847, 0], ["Cu", "4a", 0.0039, 0.2523, 0.4994], ["Ge", "4a", 0.0199, 0.4125, 0.0187], ["S", "4a", 0.3793, 0.0823, 0.1329], ["S", "4a", 0.3806, 0.2471, 0.626], ["S", "4a", 0.3839, 0.4155, 0.1242]], "relaxed_in": "r²SCAN", "starting_structure": "a calculated one from the Materials Project"}, "ground_state": {"method": "r²SCAN", "program": "dft", "energy_above_hull_meV_per_atom": 9, "magnetic_order": "none"}, "notes_on_the_results": {"notes": ["Every transition is moved up by 0.77 eV, which makes the least direct gap 1.20 eV, as in HSE06. That is also its band gap.", "The transition across r²SCAN's least direct gap, at Γ, is allowed: its Kane energy 2|p|²/m is 1.2 eV, as a mean over polarisations. Another strong transition lies only 0.10 eV higher, and isn't counted.", "Some polarisation reaches 1 per μm at 1.20 eV, and at 1.32 eV all of them do, a spread of 0.12 eV.", "Up to 8 eV, the mean ε₂, smoothed, has peaks of 6.6 at 2.2 eV, 7.6 at 4.2 eV and 7.7 at 6.3 eV.", "Light of 589 nm lies above the direct gap, so the index there is the real part of a complex one, which we haven't tested and which can change fast with the wavelength. The mean index doesn't rise from 656 nm to 486, where it is 3.52 and 3.03, so it has no Abbe number.", "Sunlight (AM1.5G) offers 40.0 mA/cm² above the band gap of 1.20 eV, of which a film 500 nm thick on a mirror, with no reflection at its front, absorbs 38.1. With only the radiative loss of a perfect absorber with that gap, a film's efficiency would be 31.7%. That is as uncertain as the absorption near the edge.", "The shift exceeds the gap that it corrects, so the strength of the absorption near the edge is uncertain."]}, "run_times": {"this_property": ["HSE06 single point with band energies (12 atoms, 80 k-points, bands at 3 k-points): 2.2 min on 16 vCPUs (AMD EPYC).", "r²SCAN single point with independent-particle optics, 2 runs (12 atoms, 180 k-points): 52 s (1 k-point for the optics, 15 empty bands) and 27 min (44 empty bands) on 4 vCPUs (AMD EPYC).", "Together these used 2.4 vCPU-hours."]}}